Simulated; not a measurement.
{"formula": "Mg2SnSiN4", "space_group": "I-42m", "property": "quasiparticle band gap", "method": {"name": "G₀W₀ from r²SCAN, without phonons or spin–orbit coupling, but for the values that name the coupling", "program": "dft", "known_error": "In our tests on 16 semiconductors with heavy atoms, none an oxide, G₀W₀ from r²SCAN missed the measured band gap by 0.2 eV on average without spin–orbit coupling, and by 0.13 with it."}, "notes": ["Those differ slightly, which adds to the error of any difference between the runs, and can by itself fail a check.", "For the gap with spin–orbit coupling, each band edge is moved as the coupling moves it in r²SCAN.", "Excitons absorb light below this gap: by some tens of meV in a covalent semiconductor, by up to several tenths of an eV in an oxide, and by 1 to 4 eV where molecular ions or separate groups, such as NO₂⁻ or VO₄³⁻, hold them.", "The DFT code gives the quasiparticle levels, and our own scripts extrapolate them in plane waves and k-points and interpolate them onto a denser mesh of k-points.", "Coordinates of k are in the reciprocal axes of the conventional cell."], "caution": "Some of these results are doubtful; see the notes after them.", "structure": {"cell": {"a": 4.511, "c": 9.482}, "sites": [["Mg", "4d", 0, 0.5, 0.25], ["Sn", "2a", 0, 0, 0], ["Si", "2b", 0, 0, 0.5], ["N", "8i", 0.2196, 0.2196, 0.3866]], "relaxed_in": "r²SCAN", "starting_structure": "a calculated one from the Alexandria database"}, "values": {"band_gap_eV": 3.05, "gap_type": "indirect", "valence_top_at": "zone-boundary point k = (0.5, 0.5, 0.5)", "conduction_bottom_at": "Γ", "least_direct_gap_eV": 3.58, "least_direct_gap_at": "Γ", "numerical_error_eV": 0.06, "quasiparticle_weight_at_valence_top": 0.77, "quasiparticle_weight_at_conduction_bottom": 0.81, "gap_between_the_same_states_in_r²SCAN_eV": 1.82, "gap_between_the_same_states_with_bare_exchange_eV": 9.7, "band_gap_with_spin_orbit_eV": 3.05, "least_direct_gap_with_spin_orbit_eV": 3.58}, "ground_state": {"method": "r²SCAN", "program": "dft", "energy_above_hull_meV_per_atom": 74, "band_gap_eV": 1.82, "band_gap_with_spin_orbit_eV": 1.82, "magnetic_order": "none"}, "notes_on_the_results": {"notes": ["In r²SCAN the valence-band top is at the zone-boundary point k = (0.5, 0.5, 0), where G₀W₀'s band is too near its own top to tell which is higher.", "On 64 k-points, with the screening and the empty bands cut off at 100 eV, G₀W₀'s gap is an unconverged 2.81 eV. Extrapolating the mesh, from 32 and 64 points, changes that by 0.00 eV. Extrapolating the basis, by runs with harder PAW files and cutoffs of up to 260 eV on a coarser mesh, and by a remainder that is fitted to higher cutoffs in small cells, changes it by +0.24 eV. The numerical error is about ±0.06 eV, mostly from the basis.", "Spin–orbit coupling changes r²SCAN's gap by under 0.02 eV."]}, "run_times": {"this_property": ["G₀W₀@r²SCAN quasiparticle energies with their ground state, 3 runs (8 atoms, 248 bands, 100 eV screening cutoff): from 8 s (16 k-points) to 14 s (4×4×4 k-mesh) on 4 vCPUs (AMD EPYC), summing to 31 s.", "G₀W₀@r²SCAN quasiparticle energies with their ground state, 3 runs (8 atoms, 16 k-points): from 30 s (269 bands, 105 eV screening cutoff) to 6.5 min (952 bands, 260 eV screening cutoff) on 4 vCPUs (AMD EPYC), summing to 8.8 min.", "r²SCAN single point with band energies (8 atoms, 5×5×5 k-mesh, bands at 10 k-points): 9 s on 4 vCPUs (AMD EPYC).", "r²SCAN+SOC single point with band energies (8 atoms, 5×5×5 k-mesh, with a search for the band edges over many further k-points): 22 s on 4 vCPUs (Intel Xeon Platinum 8259CL).", "Together these used 39 vCPU-minutes."]}}